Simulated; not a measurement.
{"formula": "LaMnAl11", "space_group": "C2/m", "property": "orbital make-up of the electronic states", "method": {"name": "r²SCAN, with Löwdin's projections of the states", "program": "our DFT code", "known_error": "In our tests on 61 crystals, our DFT code and VASP agreed within 0.05 eV on a centre and 1 point on a share nine times in ten, but another choice of orbitals often changes a share by 10 to 60% of itself, and typically moves a centre by 0.1 eV, or by 0.3 for an early metal's d and 0.7 for a metal's p."}, "notes": ["Our DFT code projects the states on free atoms' orbitals, made orthogonal by Löwdin's method, and our own script averages over energy, so counts and shares are approximate.", "A shell's centre is the mean energy of the middle 80% of its filled states, over all its element's atoms, and its marks are the means around their 10% and 90% points. Its count includes its share of the bonds, so a formally empty shell has one too.", "Energies are from the Fermi level, and states are counted down to −12 eV, or −17 for La 5d and Al 3p. A shell may have gaps between its marks, so its centre is a mean and needn't be a level. Weight in a distant band can pull a mark far out, and the centre too.", "Densities of states are of both spins, and are converged to about 5%, except beside narrow peaks and in dips. Those at the Fermi level are averaged over about 0.1 eV, so beside a steep edge they take in its tail.", "The rest of the states lies in shells that aren't named, such as most elements' outer s, or in no orbital, as between the atoms. Most metals' empty p shells aren't projected on, so their neighbours' counts and shares take in part of that weight.", "The d shell of La is wide enough to take in part of the neighbours' states, so its weight in the filled states and at the Fermi level can be too high.", "The f shell of La is empty in the free atom, so its count is mixed in from other states, and its weight in the filled states and at the Fermi level depends much on the projection.", "The remaining notes are on the crystal's structure and ground state.", "r²SCAN can give a metal moments that are too large, or that the real one lacks, and can choose the wrong order."], "structure": {"cell": {"a": 5.222, "b": 12.814, "c": 7.14, "beta": 110.58}, "sites": [["La", "2a", 0, 0, 0], ["Mn", "2d", 0, 0.5, 0.5], ["Al", "2c", 0, 0, 0.5], ["Al", "4e", 0.25, 0.25, 0], ["Al", "8j", 0.1091, 0.3897, 0.2311], ["Al", "8j", 0.1916, 0.1741, 0.361]], "relaxed_in": "r²SCAN", "starting_structure": "a calculated one from the Alexandria database"}, "values": {"filled_shells": {"La 5d": {"electrons_per_atom": 2.4, "centre_eV": -2.67, "lower_mark_eV": -6.4, "upper_mark_eV": -0.4}, "La 4f": {"electrons_per_atom": 0.2, "centre_eV": -1.25, "lower_mark_eV": -4.0, "upper_mark_eV": -0.2}, "Mn 3d": {"electrons_per_atom": 5.9, "centre_eV": -2.34, "lower_mark_eV": -4.1, "upper_mark_eV": -0.6}, "Al 3p": {"electrons_per_atom": 2.1, "centre_eV": -4.1, "lower_mark_eV": -8.4, "upper_mark_eV": -0.9}}, "states_at_the_fermi_level_per_eV_per_atom": 0.41, "mean_states_per_eV_per_atom_in_ranges_from_the_fermi_level": {"−1.5 to 0 eV": 0.42, "−0.3 to 0 eV": 0.42, "0 to 0.3 eV": 0.4, "0 to 1.5 eV": 0.48}, "shares_at_the_fermi_level_percent": {"Al 3p": 46, "Mn 3d": 16, "La 5d": 12, "La 4f": 3, "the rest": 24}, "states_at_the_fermi_level_per_eV_per_atom_of_its_element": {"La 5d": 0.62, "La 4f": 0.14, "Mn 3d": 0.83, "Al 3p": 0.22}}, "ground_state": {"method": "r²SCAN", "program": "our DFT code", "energy_above_hull_meV_per_atom": 16, "magnetic_order": "antiferromagnetic"}, "notes_on_the_results": {"notes": ["Within 1.5 eV of the Fermi level the density of states, per eV and atom and averaged over about 0.1 eV, is highest (0.62) at +1.40 eV. Within 1.5 eV of the Fermi level it is lowest (0.35) at −1.45 eV."]}, "run_times": {"this_property": ["Our DFT code, r²SCAN single point with density of states (26 atoms, 112 k-points, 637-point k-mesh for the density of states, spin-polarised): 74 s on 16 vCPUs (AMD EPYC)."]}}